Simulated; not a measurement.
{"formula": "ReCO4N3H6", "space_group": "P-1", "property": "Bader charges", "method": {"name": "r²SCAN+rVV10, with Bader's analysis of the density", "program": "our DFT code", "known_error": "In our tests on over 100 crystals, our DFT code's and VASP's mean charges of an element differed by 0.01 e in the median, and by about 0.3 e at most, in perchlorates, where our DFT code's match a calculation with all the electrons."}, "notes": ["A Bader charge is not an oxidation state: in a salt it's usually smaller, and in an alloy it also counts how the atoms share the space.", "Our own script averages the atoms' charges, and gives any maximum of the density on a bond between two like atoms of a non-metal or metalloid to those atoms.", "The values leave out spin–orbit coupling.", "The remaining notes are on the crystal's structure and ground state.", "In a crystal of molecules, the gap in r²SCAN+rVV10 was typically 35 to 45% narrower than by G₀W₀ in our tests."], "values": {"mean_charges_e": {"Re": 2.93, "C": 1.86, "O": -0.95, "N": -1.31, "H": 0.49}, "mean_basin_volumes_Å3": {"Re": 11.4, "C": 4.0, "O": 17.2, "N": 15.7, "H": 2.8}}, "structure": {"cell": {"a": 4.854, "b": 7.665, "c": 8.421, "alpha": 73.88, "beta": 88.98, "gamma": 80.75}, "sites": [["Re", "2i", 0.0039, 0.2564, 0.1825], ["C", "2i", 0.4508, 0.7528, 0.3225], ["O", "2i", 0.0655, 0.9649, 0.7351], ["O", "2i", 0.1242, 0.6595, 0.0195], ["O", "2i", 0.1394, 0.6067, 0.6946], ["O", "2i", 0.3617, 0.2455, 0.1845], ["N", "2i", 0.2729, 0.6337, 0.3553], ["N", "2i", 0.4509, 0.1921, 0.556], ["N", "2i", 0.467, 0.1816, 0.8314], ["H", "2i", 0.1764, 0.6088, 0.2603], ["H", "2i", 0.1912, 0.6043, 0.4694], ["H", "2i", 0.309, 0.1054, 0.5829], ["H", "2i", 0.3089, 0.1078, 0.8482], ["H", "2i", 0.4832, 0.7622, 0.0798], ["H", "2i", 0.4968, 0.7547, 0.5622]], "relaxed_in": "r²SCAN+rVV10", "starting_structure": "a measured one from the Crystallography Open Database"}, "ground_state": {"method": "r²SCAN+rVV10", "program": "our DFT code", "energy_above_hull_meV_per_atom": 21, "magnetic_order": "none"}, "run_times": {"this_property": ["Our DFT code, r²SCAN+rVV10 single point with Bader charges (30 atoms, 140 k-points): 21 s on 16 vCPUs (AMD EPYC)."]}}